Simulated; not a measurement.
{"formula": "NaLaTeS", "space_group": "R-3m", "property": "band gap", "method": {"name": "HSE06, without phonons or spin–orbit coupling, but for the values that name the coupling", "program": "dft", "known_error": "In our tests on 150 semiconductors to which it gave 1 to 4 eV, HSE06 missed the measured gap by 0.3 eV on average, and was up to about 1 eV too narrow in ionic ones."}, "notes": ["HSE06's band edges were sought on its k-mesh, at points where the ground state's bands lie at or near their edges, and where its own levels pointed to a narrower gap. So a place that symmetry doesn't fix is usually taken from those bands, and is only rough.", "The change that spin–orbit coupling makes to the gap is from HSE06 made self-consistent with it.", "In our tests on 16 gaps under 4 eV, HSE06 with the coupling was 0.2 eV narrower than measured on average, and it can be 1 eV narrower in an ionic crystal.", "Coordinates of k are in the reciprocal axes of the conventional cell."], "values": {"band_gap_eV": 3.05, "gap_type": "indirect", "valence_top_at": "near k = (0.1, 0, 0.33)", "conduction_bottom_at": "near k = (0.33, 0.33, 0)", "least_direct_gap_eV": 3.54, "least_direct_gap_at": "near k = (0.08, 0.01, 0.15)", "band_gap_with_spin_orbit_eV": 2.9, "least_direct_gap_with_spin_orbit_eV": 3.36}, "structure": {"cell": {"a": 4.824, "c": 35.806}, "sites": [["Na", "6c", 0, 0, 0.1954], ["La", "6c", 0, 0, 0.383], ["Te", "6c", 0, 0, 0.1066], ["S", "6c", 0, 0, 0.3031]], "relaxed_in": "r²SCAN+rVV10", "starting_structure": "a calculated one from the Alexandria database"}, "ground_state": {"method": "r²SCAN+rVV10", "program": "dft", "energy_above_hull_meV_per_atom": 26, "band_gap_eV": 2.49, "band_gap_with_spin_orbit_eV": 2.38, "magnetic_order": "none"}, "run_times": {"this_property": ["HSE06 single point with band energies, 2 runs (8 atoms): 18 s (16 k-points, bands at 5 k-points) and 21 s (49 k-points, bands at 7 k-points) on 16 vCPUs (Intel Xeon).", "HSE06+SOC single point with band energies (8 atoms, 16 k-points, bands at 5 k-points): 2.8 min on 16 vCPUs (Intel Xeon).", "Together these used 56 vCPU-minutes."]}}